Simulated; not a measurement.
{"formula": "CsLa2CuTeS3", "space_group": "Cmcm", "property": "Bader charges", "method": {"name": "r²SCAN+rVV10, with Bader's analysis of the density", "program": "our DFT code", "known_error": "In our tests on over 100 crystals, our DFT code's and VASP's mean charges of an element differed by 0.01 e in the median, and by about 0.3 e at most, in perchlorates, where our DFT code's match a calculation with all the electrons."}, "notes": ["Sites are numbered by element in the order of the structure's list, and are given only where an element's atoms differ by 0.05 e or more.", "A Bader charge is not an oxidation state: in a salt it's usually smaller, and in an alloy it also counts how the atoms share the space.", "Our own script averages the atoms' charges, and gives any maximum of the density on a bond between two like atoms of a non-metal or metalloid to those atoms.", "The values leave out spin–orbit coupling.", "The remaining notes are on the crystal's structure and ground state.", "r²SCAN+rVV10 puts Cu's and Ag's filled d levels too high, so such a compound's gap is typically 0.6 to 1.1 eV too narrow, and can close."], "values": {"mean_charges_e": {"Cs": 0.8, "La": 1.84, "Cu": 0.46, "Te": -1.25, "S": -1.23}, "charges_of_unlike_sites_e": {"S1": -1.18, "S2": -1.25}, "mean_basin_volumes_Å3": {"Cs": 36.9, "La": 21.7, "Cu": 14.9, "Te": 48.8, "S": 30.4}}, "structure": {"cell": {"a": 4.317, "b": 15.162, "c": 14.371}, "sites": [["Cs", "4c", 0, 0.0964, 0.25], ["La", "8f", 0, 0.3528, 0.0654], ["Cu", "4c", 0, 0.8238, 0.25], ["Te", "4a", 0, 0, 0], ["S", "4c", 0, 0.4058, 0.25], ["S", "8f", 0, 0.2606, 0.6137]], "relaxed_in": "r²SCAN+rVV10", "starting_structure": "a calculated one from the Open Quantum Materials Database"}, "ground_state": {"method": "r²SCAN+rVV10", "program": "our DFT code", "energy_above_hull_meV_per_atom": 12, "magnetic_order": "none"}, "run_times": {"this_property": ["Our DFT code, r²SCAN+rVV10 single point with Bader charges (16 atoms, 96 k-points): 26 s on 16 vCPUs (Intel Xeon)."]}}